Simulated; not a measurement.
{"formula": "MnAl2", "space_group": "Cmmm", "property": "orbital make-up of the electronic states", "method": {"name": "r²SCAN, with Löwdin's projections of the states", "program": "our DFT code", "known_error": "In our tests on 61 crystals, our DFT code and VASP agreed within 0.05 eV on a centre and 1 point on a share nine times in ten, but another choice of orbitals often changes a share by 10 to 60% of itself, and typically moves a centre by 0.1 eV, or by 0.3 for an early metal's d and 0.7 for a metal's p."}, "notes": ["Our DFT code projects the states on free atoms' orbitals, made orthogonal by Löwdin's method, and our own script averages over energy, so counts and shares are approximate.", "A shell's centre is the mean energy of the middle 80% of its filled states, over all its element's atoms, and its marks are the means around their 10% and 90% points. Its count includes its share of the bonds, so a formally empty shell has one too.", "Energies are from the Fermi level, and states are counted down to −12 eV, or −17 for Al 3p. A shell may have gaps between its marks, so its centre is a mean and needn't be a level. Weight in a distant band can pull a mark far out, and the centre too.", "Densities of states are of both spins, and are converged to about 5%, except beside narrow peaks and in dips. Those at the Fermi level are averaged over about 0.1 eV, so beside a steep edge they take in its tail.", "The rest of the states lies in shells that aren't named, such as most elements' outer s, or in no orbital, as between the atoms. Most metals' empty p shells aren't projected on, so their neighbours' counts and shares take in part of that weight.", "The remaining notes are on the crystal's structure and ground state.", "r²SCAN can give a metal moments that are too large, or that the real one lacks, and can choose the wrong order.", "r²SCAN's large moments on Mn made several metals' volumes over 5% too large in our tests."], "structure": {"cell": {"a": 3.89, "b": 11.697, "c": 3.777}, "sites": [["Mn", "4i", 0, 0.3425, 0], ["Al", "2a", 0, 0, 0], ["Al", "2c", 0.5, 0, 0.5], ["Al", "4j", 0, 0.1732, 0.5]], "relaxed_in": "r²SCAN", "starting_structure": "a calculated one from the Alexandria database"}, "values": {"filled_shells": {"Mn 3d": {"electrons_per_atom": 5.8, "centre_eV": -2.78, "lower_mark_eV": -4.5, "upper_mark_eV": -0.9}, "Al 3p": {"electrons_per_atom": 2.4, "centre_eV": -4.29, "lower_mark_eV": -8.5, "upper_mark_eV": -1.1}}, "states_at_the_fermi_level_per_eV_per_atom": 0.31, "mean_states_per_eV_per_atom_in_ranges_from_the_fermi_level": {"−1.5 to 0 eV": 0.45, "−0.3 to 0 eV": 0.27, "0 to 0.3 eV": 0.36, "0 to 1.5 eV": 0.58}, "shares_at_the_fermi_level_percent": {"Mn 3d": 60, "Al 3p": 24, "the rest": 16}, "states_at_the_fermi_level_per_eV_per_atom_of_its_element": {"Mn 3d": 0.56, "Al 3p": 0.11}}, "ground_state": {"method": "r²SCAN", "program": "our DFT code", "energy_above_hull_meV_per_atom": 11, "magnetic_order": "antiferromagnetic"}, "notes_on_the_results": {"notes": ["Within 1.5 eV of the Fermi level the density of states, per eV and atom and averaged over about 0.1 eV, is highest (0.90) at the upper end of that range. Within 1.5 eV of the Fermi level it is lowest (0.26) at −0.15 eV."]}, "run_times": {"this_property": ["Our DFT code, r²SCAN single point with density of states (12 atoms, 270 k-points, 1,734-point k-mesh for the density of states, spin-polarised): 25 s on 16 vCPUs (AMD EPYC)."]}}